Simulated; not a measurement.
{"formula": "Mg3Bi2", "space_group": "P-3m1", "property": "electric field gradients and quadrupole couplings", "method": {"name": "r²SCAN+rVV10", "program": "dft", "known_error": "In our tests on 74 crystals, 83 quadrupole couplings of various elements lay typically 10% from the measured ones, and within 25% four times in five, though small ones can be far off."}, "notes": ["The gradients are for atoms at rest. Vzz is the tensor's principal value of largest size. A coupling is the size of eQVzz/h, for the isotope's tabulated quadrupole moment Q (Stone, IAEA, INDC(NDS)-0833, 2021, and for Bi arXiv:2503.19488). A site's number counts its element's sites in the structure's order. The gradients are calculated with harder PAW data than usual, which can change the gradients at elements other than Bi by about a tenth.", "Spin–orbit coupling is left out, which can move the gradients at and beside Bi. In our tests it moved some heavy elements' by next to nothing, and Bi's in Bi₂Se₃ by over half.", "The remaining notes are on the crystal's structure and ground state.", "Without spin–orbit coupling, the gap in r²SCAN+rVV10 of a compound of Pb, Bi or Po can be far wider than the real one, as it is in PbTe and Bi₂Te₃.", "With spin–orbit coupling a gap in r²SCAN+rVV10 is usually too narrow, so it needn't be nearer the real one than the gap without."], "values": {"sites": {"Mg1": {"Vzz_1e21_V_per_m2": 0.151, "asymmetry": 0.0, "isotope": "25Mg", "quadrupole_coupling_size_MHz": 0.728, "highest_NQR_line_MHz": 0.219}, "Mg2": {"Vzz_1e21_V_per_m2": -0.014, "asymmetry": 0.0, "isotope": "25Mg", "quadrupole_coupling_size_MHz": 0.066, "highest_NQR_line_MHz": 0.02}, "Bi": {"Vzz_1e21_V_per_m2": 11.0, "asymmetry": 0.0, "Vzz_axis": "along c (towards a neighbouring Mg)", "isotope": "209Bi", "quadrupole_coupling_size_MHz": 113, "highest_NQR_line_MHz": 18.8}}}, "structure": {"cell": {"a": 4.647, "c": 7.373}, "sites": [["Mg", "1a", 0, 0, 0], ["Mg", "2d", "1/3", "2/3", 0.3711], ["Bi", "2d", "1/3", "2/3", 0.7773]], "relaxed_in": "r²SCAN+rVV10", "starting_structure": "a calculated one from the Materials Project"}, "ground_state": {"method": "r²SCAN+rVV10", "program": "dft", "energy_above_hull_meV_per_atom": 0, "magnetic_order": "none"}, "notes_on_the_results": {"notes": ["By Löwdin's projections, Bi's p orbital along the axis of Vzz holds 1.58 electrons, and the two across it 1.65 each on average. These counts move charge from anions to cations, so they compare only between sites with like neighbours, and to about 0.03 electron. So small an imbalance says little about the gradient."]}, "run_times": {"this_property": ["r²SCAN+rVV10 single point with electric field gradients (5 atoms, 320 k-points, 800 eV cutoff): 7 s on 4 vCPUs (AMD EPYC).", "r²SCAN+rVV10 single point (5 atoms, 320 k-points): 5 s on 4 vCPUs (AMD EPYC).", "Together these used 48 vCPU-seconds."]}}